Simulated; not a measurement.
{"formula": "Mg2MnBr6", "space_group": "P-31m", "property": "magnetic ordering temperature, exchange couplings and magnons", "method": {"name": "r²SCAN+U+rVV10 (U = 1.7 eV on Mn) fit to collinear orders' energies, with a classical Monte Carlo", "program": "The DFT code and UppASD 6.0.2", "known_error": "On oxides and fluorides with a U it was mostly too low, and came within a quarter of the measured ordering temperature for 7 of 9 in our first test but only 1 of 11 in a second, where it gave 0.1 to 2 times the measured one, and it was far too high for a ferromagnetic iodide."}, "notes": ["These values belong to the calculated collinear order, which may well not be the real one, and another order would have others.", "The couplings are from the energies of collinear orders, with the relaxed crystal held. 14 runs were made, in cells of up to 36 atoms. The k-meshes have 12 to 32 points.", "The model leaves out anisotropy, which can hold a collinear order against a small gain.", "The Curie–Weiss temperature is much rougher than an ordering temperature, and can have the wrong sign where couplings compete.", "A coupling's neighbours are the number of such pairs that an atom of its first site has, on average.", "With the same couplings, quantum spins S would have mean-field and Curie–Weiss temperatures (S + 1)/S times as large as these classical ones.", "With a U the couplings and magnons may still be too strong. Classical spins order too low, which can hide that in the temperature.", "The remaining notes are on the crystal's structure and ground state.", "In our tests on five chlorides and bromides, the gap in r²SCAN with a U was up to 1.5 eV too narrow.", "r²SCAN+U+rVV10 can choose the wrong magnetic order, or give one to a crystal that really has none."], "caution": "Some of these results are doubtful; see the notes after them.", "structure": {"cell": {"a": 6.649, "c": 6.258}, "sites": [["Mg", "2c", "1/3", "2/3", 0], ["Mn", "1a", 0, 0, 0], ["Br", "6k", 0.336, 0, 0.2406]], "relaxed_in": "r²SCAN+U+rVV10 (U = 1.7 eV on Mn)", "starting_structure": "a calculated one from the Alexandria database"}, "values": {"neel_temperature_K": null, "mean_field_temperature_K": null, "curie_weiss_temperature_K": -3.0, "model_keeps_the_order": false, "magnon_bandwidth_meV": null, "mean_spins_with_what_they_induce_μB": {"Mn": 5.0}, "chief_couplings": [{"pair": "Mn–Mn", "distance_Å": 6.26, "neighbours": 2, "spins": "opposed", "J_meV": -0.04}, {"pair": "Mn–Mn", "distance_Å": 6.65, "neighbours": 6, "spins": "parallel", "J_meV": -0.04}, {"pair": "Mn–Mn", "distance_Å": 9.13, "neighbours": 6, "spins": "opposed", "J_meV": -0.08}]}, "ground_state": {"method": "r²SCAN+U+rVV10", "program": "dft", "energy_above_hull_meV_per_atom": 0, "magnetic_order": "antiferromagnetic"}, "notes_on_the_results": {"notes": ["They are fitted to E = −Σ J e·e over pairs of unit vectors, so a positive J favours parallel spins. There are 4 couplings, out to 9.1 Å, which take in those of longer bonds. Of the couplings, 1 is too small to tell from none, and taken as none. The fit misses the energies by 0.02 meV per spin, where those energies span 0.59 meV per spin.", "All of one atom's couplings add up to: Mn +0.30 meV. In such a sum each counts as positive where it favours this order. In the model, parallel spins lie 0.54 meV per spin above this order, with the structure held.", "Cooled in UppASD, the model ends in a spiral or canted state, 0.12 meV per spin below this order. That gain is 44.7% of the cooled state's energy. In that state the Mn–Mn pairs at 6.26 Å that are opposed in this order have a mean cosine of +0.31, and the Mn–Mn pairs at 6.65 Å that are parallel in this order have a mean cosine of −0.50.", "In a classical Monte Carlo (UppASD) the cooled state orders at 1.6 K, against 2.1 K in mean field. Since that state isn't the collinear order that was calculated, neither of its temperatures is given as a value. The order's stiffness depends on distant couplings, which stand in for all longer ones, so the Monte Carlo's figure is rough."]}, "run_times": {"this_property": ["r²SCAN+U+rVV10 single point, 4 runs (18 atoms, spin-polarised): from 16 s (32 k-points) to 35 s (18 k-points) on 4 vCPUs (Intel Xeon), summing to 90 s.", "r²SCAN+U+rVV10 single point, 10 runs (spin-polarised): from 10 s to 35 s (both of those: 36 atoms, 12 k-points) on 16 vCPUs, summing to 3.3 min.", "UppASD, classical Heisenberg Monte Carlo temperature scan with the model's ground state (2 spins and 14 couplings per cell, supercells of some thousands of spins): 26 s on 16 vCPUs (AMD EPYC).", "Together these used 66 vCPU-minutes."]}}